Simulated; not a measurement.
{"title": "AsH₂* → AsH* + H*, at two bonded surface atoms (In–AsH₂ and P–H) on InP(110)", "sort": "decomposition of an adsorbed fragment", "process": "epitaxy on InP from the vapour, or its doping, pretreatment or contamination", "equation": "AsH₂* → AsH* + H*", "surface": "InP(110): unreconstructed, and the face of cleavage rather than the usual one of growth. It is clean but for the reacting site. The site is two bonded surface atoms (In and P), of which the first bears AsH₂ and the second H. In the equation, * marks a group on the surface.", "series": [{"series": "decomposition of an adsorbed fragment, as the crystal changes (reaction: AsH₂* → AsH* + H*; face: (110); cover of the other sites: none; site: two bonded surface atoms; other atom's group: H)", "what_changes": "the crystal", "here": "InP, at two bonded surface atoms (In–AsH₂ and P–H)"}, {"series": "decomposition of an adsorbed fragment, as the reaction changes (crystal: InP; face: (110); cover of the other sites: none; site: two bonded surface atoms; other atom's group: H)", "what_changes": "the reaction", "here": "AsH₂* → AsH* + H*, at two bonded surface atoms (In–AsH₂ and P–H)"}], "method": {"slab": "The slab has 5 atomic layers, and was built at the bulk's r²SCAN+rVV10 lattice constants. Its lowest layer is held, as is the underside's ending of H. The top's reconstruction and cover were chosen, and weren't tested against others. For this record DFT relaxed all but the 24 held atoms of the slab's 76 (In₃₀AsP₃₀H₁₅), in a periodic cell of 12.49 by 11.77 Å at 90° (1.47 nm²) that is 25 Å high.", "dft": "Plane-wave PAW DFT in our DFT code, with a cutoff of 510 eV (around which the plane waves fade out), a 2×2 mesh of k-points shifted from Γ by 0.5 and 0.5 of a step, Gaussian smearing of 0.02 eV and a dipole correction. Structures were converged on r²SCAN+rVV10's own forces, to 0.03 eV/Å unless a doubt says otherwise, by our optimiser, in which a learned potential only chooses the next point. Each energy is then a single point with a search for lower electronic states, magnetic ones included. The values in HSE06-D3(BJ), rev-vdW-DF2, RPBE and ωB97M-V are such single points on r²SCAN+rVV10's structures, and not those methods' own minima or saddles. RPBE has no dispersion term, so can put a state that dispersion binds, as it does a large adsorbed molecule, far too high.", "search": "Paths were searched with the potential PET-MAD (PET-MAD-S 1.6, learned from r²SCAN without spin), with D3(BJ) added. From 8 choices of reacting atoms it relaxed 100 poses with the bonds half made, tried to climb from 15 of them to saddles, and drove the bonds from 10 other starts, and found 17 paths, repeats included. The choices were of these sorts: the group's H moves to a surface P atom that is three or more bonds from its site, and its As atom bonds to a surface P atom that is bonded to its site; the group's H moves to a surface P atom that is bonded to its site, and its As atom bonds to a surface P atom that is bonded to its site; the group's H moves to a surface In atom that is three or more bonds from its site, and its As atom bonds to a surface P atom that is bonded to its site. 4 of the lowest paths were then tried in DFT. The record gives one that runs downhill from the gas if there is one, and otherwise the lowest, preferring those without side reactions. Each saddle has a negative curvature in DFT, and was followed down on both sides. A lower path, or another reaction altogether, may exist.", "zero_point_terms": "They are harmonic, from the vibrations of 11 atoms at and around the reacting bonds, with all the others held. Each is for r²SCAN+rVV10's own states, and needn't suit a method whose value is between others.", "warnings": "The optimiser's points go through the program's interface for dynamics, which can warn of a trajectory's energy whenever the search jumps to an unrelated structure. A real change of electronic state at a given structure shows against its single point, and is then listed as a doubt."}, "known_errors": ["This sort of step missed our check against measurements. Against a barrier that we estimated from the measured lifetime of SiH₃ on Si(001) and an assumed prefactor, with zero-point terms added and the lowest of our mechanisms, r²SCAN+rVV10 was 0.34 eV too low (36% of its size). On the same structures the error was 0.34 eV (37%) in HSE06-D3(BJ), 0.53 eV (56%) in rev-vdW-DF2, 0.40 eV (43%) in RPBE.", "In 94 random steps of this kind, a second search with two to four times the tries found a path more than 0.1 eV lower, or one with no barrier, in 6, where barriers averaged 1.0 eV. Six slower ones hadn't ended, and neither search can find a mechanism that wasn't among its routes.", "On our structures, mostly of non-metals, VASP's single points repeated 133 of r²SCAN+rVV10's barriers to 0.008 eV on average (1% of their mean size), and 159 reaction energies to 0.012 eV (1%). A finer k-mesh moved such values by under 0.01 eV on average (under 1%), and by 0.17 eV at most.", "Energies are electronic ones, extrapolated to no smearing, with no zero-point, thermal or entropy terms and no spin–orbit coupling. They hold for this slab and coverage, and the slab's size wasn't varied for this case."], "reacting_bonds": {"site_and_mechanism": "the group's H moves to a surface P atom that is three or more bonds from its site", "bonds_to_form": ["H76–P11"], "bonds_to_break": ["As74–H76"]}, "outcome": "One saddle was found on the path.", "values": [{"quantity": "barrier", "definition": "The energy of the saddle less that of the surface before the step.", "eV": {"r²SCAN+rVV10": 1.15, "HSE06-D3(BJ)": 1.23, "rev-vdW-DF2": 1.08, "RPBE": 1.26, "ωB97M-V": 1.68}, "agreement": "The slab's 4 methods with dispersion span 0.60 eV, or 52% of r²SCAN+rVV10's value.", "zero_point_term_to_add_eV": {"r²SCAN+rVV10": -0.07}}, {"quantity": "reverse barrier", "definition": "The energy of the saddle less that of the path's end.", "eV": {"r²SCAN+rVV10": 0.57, "HSE06-D3(BJ)": 0.62, "rev-vdW-DF2": 0.58, "RPBE": 0.67, "ωB97M-V": 0.92}, "agreement": "The slab's 4 methods with dispersion span 0.35 eV, or 61% of r²SCAN+rVV10's value."}, {"quantity": "reaction energy", "definition": "The energy of the path's end less that of the surface before the step. It's negative where the step releases energy. The product is the minimum in which this path ends, and may not be the lowest.", "eV": {"r²SCAN+rVV10": 0.58, "HSE06-D3(BJ)": 0.61, "rev-vdW-DF2": 0.5, "RPBE": 0.59, "ωB97M-V": 0.77}, "agreement": "The slab's 4 methods with dispersion agree on the sign, and span 0.27 eV, or 47% of r²SCAN+rVV10's value. RPBE, without dispersion, has the same sign as r²SCAN+rVV10."}, {"quantity": "reaction energy to the lowest product found", "definition": "The same equation's energy, to the lowest product of a separate search over sites and conformers, which was built by rule and relaxed by DFT. No path to that product was calculated. This case's series take this value. Its route or site, before it relaxed: with the group's As atom in the trough, on three atoms of the surface. In it In2 is bonded to H75, P10, P14 and P11; In8 is bonded to P20, P5, P4 and As74; In9 is bonded to P5, P6 and P21; P11 is bonded to As74, In23, In3 and In2; As74 is bonded to H76, P11 and In8; H75 is bonded to In2.", "eV": {"r²SCAN+rVV10": 0.15, "HSE06-D3(BJ)": 0.16, "rev-vdW-DF2": 0.12, "RPBE": 0.24, "ωB97M-V": 0.26}, "agreement": "The slab's 4 methods with dispersion agree on the sign, and span 0.14 eV, or 93% of r²SCAN+rVV10's value. RPBE, without dispersion, has the same sign as r²SCAN+rVV10."}], "rate_constants": {"about": "log₁₀ of rates in s⁻¹ over one saddle at one site, by harmonic transition-state theory. Each takes its method's energies, and r²SCAN+rVV10's quantum vibrations of the atoms that the zero-point terms cover, with those under 50 cm⁻¹ raised to that. The spread is that of the methods with dispersion. It isn't the whole error, since tunnelling, other paths, anharmonic motion and the other atoms' entropy are left out. None is given where a barrier is too low for the theory, or from a molecule that the method binds by under 3kT. They haven't been checked against measurements, and aren't rates of growth or etching.", "tables": [{"of": "From the surface before the step over the saddle.", "rates": [{"celsius": 400, "log10_per_second": {"r²SCAN+rVV10": 3.7, "HSE06-D3(BJ)": 3.2, "rev-vdW-DF2": 4.3, "RPBE": 2.9, "ωB97M-V": -0.2}, "spread_in_decades": 4.5}, {"celsius": 550, "log10_per_second": {"r²SCAN+rVV10": 5.2, "HSE06-D3(BJ)": 4.8, "rev-vdW-DF2": 5.7, "RPBE": 4.6, "ωB97M-V": 2.0}, "spread_in_decades": 3.7}, {"celsius": 700, "log10_per_second": {"r²SCAN+rVV10": 6.3, "HSE06-D3(BJ)": 5.9, "rev-vdW-DF2": 6.7, "RPBE": 5.7, "ωB97M-V": 3.5}, "spread_in_decades": 3.2}]}]}, "states": {"about": "All of these are r²SCAN+rVV10's, unless a key names another method. An atom's number is its place in the cell, and a bonded neighbour is any atom within about 1.3 times the sum of the covalent radii, which at a saddle can be a mere contact. Energies count from the surface before the step, with any arriving gas far away. An imaginary wavenumber is from DFT's curvature along a direction that the optimiser's model gave, so its size is a lower limit. Stiff vibrations are the harmonic ones above 1300 cm⁻¹, of the atoms around the reacting bonds alone. A slab's gap and edges are those of the whole thin slab at its k-points, surface states and underside included, so they aren't the material's own. Those points omit Γ, so they can overstate even the slab's gap, and serve only to compare states. The dipole is the whole cell's, and is positive where its positive end is on top.", "in_order": [{"state": "the surface before the step", "is": "a minimum", "energy_eV": 0.0, "lengths_Å": {"H76–P11": 4.63, "As74–H76": 1.53}, "stiff_vibrations_per_cm": [2138, 2154], "bonded_neighbours_Å": {"P5": "In9 2.49, In17 2.53, In8 2.55", "P11": "In2 2.50, In3 2.51, In23 2.57", "As74": "H75 1.52, H76 1.53, In8 2.63", "H76": "As74 1.53"}, "bader_charges_e": {"P5": -0.84, "P11": -0.81, "As74": 0.28, "H76": -0.26}, "gap_eV": {"r²SCAN+rVV10": 1.98, "HSE06-D3(BJ)": 2.41}, "band_edges_from_the_vacuum_eV": {"r²SCAN+rVV10": {"highest_filled": -5.6, "lowest_empty": -3.61}, "HSE06-D3(BJ)": {"highest_filled": -5.82, "lowest_empty": -3.42}}, "dipole_e_Å": -0.03}, {"state": "the path's start", "is": "a minimum", "energy_eV": 0.02, "lengths_Å": {"H76–P11": 3.32, "As74–H76": 1.52}}, {"state": "the saddle", "is": "a saddle", "energy_eV": 1.15, "lengths_Å": {"H76–P11": 1.72, "As74–H76": 1.82}, "angles_deg": {"As74–H76–P11": 153}, "imaginary_wavenumber_per_cm": 679, "stiff_vibrations_per_cm": [2138], "bonded_neighbours_Å": {"P5": "In17 2.47, In8 2.51, In9 2.54", "P11": "H76 1.72, In2 2.51, In3 2.52, In23 2.63", "As74": "H75 1.52, H76 1.82, In8 2.74, In9 2.87", "H76": "P11 1.72, As74 1.82"}, "bader_charges_e": {"P5": -0.85, "P11": -0.73, "As74": -0.14, "H76": 0.0}, "gap_eV": {"r²SCAN+rVV10": 1.46, "HSE06-D3(BJ)": 1.82}, "dipole_e_Å": 0.07, "other_bonds_since_the_reactants": "In9–As74 formed"}, {"state": "the path's end", "is": "a minimum", "energy_eV": 0.58, "lengths_Å": {"H76–P11": 1.42, "As74–H76": 3.15}, "bonded_neighbours_Å": {"P5": "In17 2.43, In8 2.53, In9 2.58", "P11": "H76 1.42, In2 2.54, In3 2.55, In23 2.62", "As74": "H75 1.52, In8 2.69, In9 2.70", "H76": "P11 1.42"}, "bader_charges_e": {"P5": -0.9, "P11": -0.18, "As74": -0.2, "H76": -0.45}, "gap_eV": {"r²SCAN+rVV10": 1.46, "HSE06-D3(BJ)": 1.88}, "dipole_e_Å": -0.08, "other_bonds_since_the_reactants": "In9–As74 formed"}]}, "structures": {"about": "Positions in Å of the reacting groups and the atoms that hold them, with the vacuum along +z. The slab is periodic in its plane, so two bonded atoms may be printed a cell apart. The minima and saddles are r²SCAN+rVV10's.", "the path's start": "In2 4.17 11.26 15.33; In3 8.32 11.29 15.30; P5 6.25 4.09 16.00; In8 4.39 5.83 15.90; In9 8.29 5.36 15.37; P11 6.26 10.04 15.97; In17 6.22 2.92 13.76; In23 6.22 8.74 13.75; As74 4.15 7.03 18.21; H75 5.65 7.31 18.21; H76 3.86 8.37 17.55", "the saddle": "In2 4.05 11.36 15.29; In3 8.42 11.38 15.29; P5 6.25 3.79 15.93; In8 4.58 5.66 15.82; In9 8.15 5.47 15.80; P11 6.24 10.23 15.81; In17 6.24 2.86 13.64; In23 6.26 8.72 13.66; As74 6.35 7.13 17.30; H75 6.50 7.32 15.80; H76 6.26 8.91 16.90", "the path's end": "In2 3.92 11.46 15.23; In3 8.55 11.47 15.25; P5 6.26 3.69 15.91; In8 4.76 5.72 15.90; In9 8.07 5.53 15.94; P11 6.23 10.44 15.49; In17 6.24 2.86 13.63; In23 6.27 8.65 13.58; As74 6.45 6.67 17.76; H75 6.59 8.13 17.36; H76 6.21 9.61 16.64"}, "run_times": ["relaxations with the learned potential PET-MAD and D3(BJ) (76 atoms): 28 s on 8 vCPUs (AMD EPYC).", "search for the step's paths with the learned potential PET-MAD and D3(BJ) (76 atoms): 1,988 s on 16 vCPUs (AMD EPYC).", "r²SCAN+rVV10 relaxation in our DFT code, with the learned potential PET-MAD choosing the steps, 8 runs (76 atoms): 39 to 323 s each on 16 vCPUs (AMD EPYC, AMD EPYC 9755, Intel Xeon).", "r²SCAN+rVV10 single point in our DFT code, with a search for lower electronic states, 12 runs (76 atoms): 84 to 334 s each on 16 vCPUs (AMD EPYC, AMD EPYC 9755, Intel Xeon, Intel Xeon 6975P-C).", "r²SCAN+rVV10 search for saddles and their ends in our DFT code, with the learned potential PET-MAD choosing the steps (76 atoms): 9,374 s on 16 vCPUs (Intel Xeon).", "search for the lowest product with the learned potential PET-MAD and D3(BJ) (76 atoms): 302 s on 16 vCPUs (AMD EPYC).", "rev-vdW-DF2 single point in our DFT code, with a search for lower electronic states, 4 runs (76 atoms): 73 to 199 s each on 16 vCPUs (AMD EPYC, AMD EPYC 9755, Intel Xeon).", "RPBE single point in our DFT code, with a search for lower electronic states, 4 runs (76 atoms): 46 to 136 s each on 16 vCPUs (AMD EPYC, AMD EPYC 9755, Intel Xeon).", "HSE06-D3(BJ) single point in our DFT code, with a search for lower electronic states (76 atoms): 867 s on 16 vCPUs (AMD EPYC 9755).", "ωB97M-V single point in our DFT code, with a search for lower electronic states (76 atoms): 4,416 s on 16 vCPUs (AMD EPYC 9755).", "HSE06-D3(BJ) single point in our DFT code, with a search for lower electronic states, 3 runs (76 atoms): 19 to 24 s each on one H100.", "ωB97M-V single point in our DFT code, with a search for lower electronic states, 3 runs (76 atoms): 57 to 59 s each on one H100.", "r²SCAN+rVV10 force constants by finite differences in our DFT code, 2 runs (76 atoms): 642 to 1,134 s each on 16 vCPUs (AMD EPYC, Intel Xeon)."]}